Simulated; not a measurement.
{"formula": "WIr3", "space_group": "P6_3/mmc", "property": "shifts of the vibrations at Γ with pressure", "method": {"name": "harmonic modes at Γ, from force constants by perturbation theory in r²SCAN, in cells with 2% less and more volume, with the shape and atoms relaxed", "program": "The DFT code, with our own scripts for the modes and their slopes", "known_error": "In our only test on a metal, Sb, the slope was nearly twice the measured one, while in 14 insulators without moments, half of 62 measured slopes, all under 10 cm⁻¹ per GPa, were met within 0.4."}, "notes": ["A Grüneisen parameter is −d ln ν/d ln V, and a slope is that times the frequency over the bulk modulus, both at zero pressure and 0 K.", "In our tests, two codes' Grüneisen parameters differed by up to 0.15 for lines above 170 cm⁻¹, and mostly by up to 0.4 for those from 90 to 150, and none under 90 was compared. For a line near 90 cm⁻¹ that pressure softens fast, they were −5.9 and −4.4.", "The k-points can move a metal's low modes far: in our tests a denser mesh raised one by half in one metal, and made a large imaginary one real in another.", "The values leave out spin–orbit coupling."], "caution": "Some of these results are doubtful; see the notes after them.", "values": {"highest_mode_slope_cm-1_per_GPa": 1.4, "highest_mode_gruneisen_parameter": 2.67, "least_gruneisen_parameter_of_modes_from_50_cm-1": 1.6, "modes": [{"frequency_cm-1": 100, "symmetry": "A2g", "allowed_in": "neither Raman nor infrared", "gruneisen_parameter": 2.7, "slope_cm-1_per_GPa": 0.7, "kinetic_energy_and_motion": "Ir 100%"}, {"frequency_cm-1": 114, "symmetry": "E2g", "allowed_in": "Raman", "gruneisen_parameter": 2.4, "slope_cm-1_per_GPa": 0.7, "kinetic_energy_and_motion": "W 51%, Ir 49%"}, {"frequency_cm-1": 139, "symmetry": "E1g", "allowed_in": "Raman", "gruneisen_parameter": 2.1, "slope_cm-1_per_GPa": 0.8, "kinetic_energy_and_motion": "Ir 100%"}, {"frequency_cm-1": 143, "symmetry": "B1g", "allowed_in": "neither Raman nor infrared", "gruneisen_parameter": 2.0, "slope_cm-1_per_GPa": 0.8, "kinetic_energy_and_motion": "W 87%"}, {"frequency_cm-1": 150, "symmetry": "A2u", "allowed_in": "infrared", "gruneisen_parameter": 3.1, "slope_cm-1_per_GPa": 1.2, "kinetic_energy_and_motion": "W 76%, Ir 24%"}, {"frequency_cm-1": 151, "symmetry": "E2g", "allowed_in": "Raman", "gruneisen_parameter": 1.6, "slope_cm-1_per_GPa": 0.6, "kinetic_energy_and_motion": "Ir 69%, W 31%"}, {"frequency_cm-1": 157, "symmetry": "E1u", "allowed_in": "infrared", "gruneisen_parameter": 2.4, "slope_cm-1_per_GPa": 1.0, "kinetic_energy_and_motion": "W 52%, Ir 48%"}, {"frequency_cm-1": 166, "symmetry": "E1u", "allowed_in": "infrared", "gruneisen_parameter": 3.2, "slope_cm-1_per_GPa": 1.4, "kinetic_energy_and_motion": "Ir 76%, W 24%"}, {"frequency_cm-1": 174, "symmetry": "B1u", "allowed_in": "neither Raman nor infrared", "gruneisen_parameter": 2.05, "slope_cm-1_per_GPa": 0.9, "kinetic_energy_and_motion": "Ir 100%"}, {"frequency_cm-1": 176, "symmetry": "E2u", "allowed_in": "neither Raman nor infrared", "gruneisen_parameter": 2.46, "slope_cm-1_per_GPa": 1.1, "kinetic_energy_and_motion": "Ir 100%"}, {"frequency_cm-1": 183, "symmetry": "E2g", "allowed_in": "Raman", "gruneisen_parameter": 3.06, "slope_cm-1_per_GPa": 1.5, "kinetic_energy_and_motion": "Ir 81%, W 19%"}, {"frequency_cm-1": 188, "symmetry": "B2u", "allowed_in": "neither Raman nor infrared", "gruneisen_parameter": 2.55, "slope_cm-1_per_GPa": 1.3, "kinetic_energy_and_motion": "Ir 100%"}, {"frequency_cm-1": 196, "symmetry": "B1g", "allowed_in": "neither Raman nor infrared", "gruneisen_parameter": 2.92, "slope_cm-1_per_GPa": 1.5, "kinetic_energy_and_motion": "Ir 87%"}, {"frequency_cm-1": 199, "symmetry": "A1g", "allowed_in": "Raman", "gruneisen_parameter": 2.67, "slope_cm-1_per_GPa": 1.4, "kinetic_energy_and_motion": "Ir 100%"}], "bulk_modulus_GPa": 380, "percent_change_of_axes_for_1_percent_of_volume": {"a": 0.35, "c": 0.3}}, "structure": {"cell": {"a": 5.508, "c": 4.397}, "sites": [["W", "2c", "1/3", "2/3", 0.25], ["Ir", "6h", 0.8336, 0.6672, 0.25]], "relaxed_in": "r²SCAN", "starting_structure": "a measured one from the Crystallography Open Database"}, "ground_state": {"method": "r²SCAN", "program": "dft", "energy_above_hull_meV_per_atom": 0, "magnetic_order": "none"}, "notes_on_the_results": {"notes": ["If it's really a metal, free electrons largely hide the infrared lines.", "A separate calculation of its harmonic spectrum, by frozen waves, found no imaginary mode at its own wavevectors."]}, "run_times": {"this_property": ["r²SCAN relaxation in a fixed cell, 5 runs (8 atoms, 891 k-points): from 6 s (1 step) to 10 s (3 steps) on 16 vCPUs, summing to 36 s.", "r²SCAN DFPT Γ-point phonons with their ground state, 3 runs (8 atoms, 891 k-points): 4.0 to 6.1 min each on 16 vCPUs (AMD EPYC), summing to 16 min.", "Together these used 4.3 vCPU-hours."]}}